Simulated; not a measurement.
{"formula": "Co2Ni2Pt3", "space_group": "C2/m", "property": "orbital make-up of the electronic states", "method": {"name": "r²SCAN, with Löwdin's projections of the states", "program": "our DFT code", "known_error": "In our tests on 61 crystals, our DFT code and VASP agreed within 0.05 eV on a centre and 1 point on a share nine times in ten, but another choice of orbitals often changes a share by 10 to 60% of itself, and typically moves a centre by 0.1 eV, or by 0.3 for an early metal's d and 0.7 for a metal's p."}, "notes": ["Our DFT code projects the states on free atoms' orbitals, made orthogonal by Löwdin's method, and our own script averages over energy, so counts and shares are approximate.", "A shell's centre is the mean energy of the middle 80% of its filled states, over all its element's atoms, and its marks are the means around their 10% and 90% points. Its count includes its share of the bonds, so a formally empty shell has one too.", "Energies are from the Fermi level, and states are counted down to −12 eV. A shell may have gaps between its marks, so its centre is a mean and needn't be a level. Weight in a distant band can pull a mark far out, and the centre too.", "Densities of states are of both spins, and are converged to about 5%, except beside narrow peaks and in dips. Those at the Fermi level are averaged over about 0.1 eV, so beside a steep edge they take in its tail.", "The rest of the states lies in shells that aren't named, such as most elements' outer s, or in no orbital, as between the atoms. Most metals' empty p shells aren't projected on, so their neighbours' counts and shares take in part of that weight.", "These states are calculated without spin–orbit coupling, which would split Pt 5d.", "The remaining notes are on the crystal's structure and ground state.", "r²SCAN puts the magnetic metals Cr, Fe and Co too low in energy beside many of their compounds, so one that has been made can seem unstable, most of all where that element is among its competing phases.", "r²SCAN can give a metal moments that are too large, or that the real one lacks, and can choose the wrong order."], "values": {"filled_shells": {"Co 3d": {"electrons_per_atom": 7.6, "centre_eV": -3.2, "lower_mark_eV": -5.3, "upper_mark_eV": -1.0}, "Ni 3d": {"electrons_per_atom": 8.8, "centre_eV": -2.25, "lower_mark_eV": -4.5, "upper_mark_eV": -0.7}, "Pt 5d": {"electrons_per_atom": 9.0, "centre_eV": -3.58, "lower_mark_eV": -6.1, "upper_mark_eV": -0.9}}, "states_at_the_fermi_level_per_eV_per_atom": 0.84, "mean_states_per_eV_per_atom_in_ranges_from_the_fermi_level": {"−1.5 to 0 eV": 1.31, "−0.3 to 0 eV": 0.92, "0 to 0.3 eV": 0.93, "0 to 1.5 eV": 0.82}, "shares_at_the_fermi_level_percent": {"Pt 5d": 30, "Ni 3d": 30, "Co 3d": 29, "the rest": 11}, "states_at_the_fermi_level_per_eV_per_atom_of_its_element": {"Co 3d": 0.87, "Ni 3d": 0.88, "Pt 5d": 0.6}}, "structure": {"cell": {"a": 9.136, "b": 2.749, "c": 7.159, "beta": 92.36}, "sites": [["Co", "4i", 0.1459, 0, 0.4626], ["Ni", "4i", 0.4589, 0, 0.3034], ["Pt", "2a", 0, 0, 0], ["Pt", "4i", 0.2676, 0, 0.8214]], "relaxed_in": "r²SCAN", "starting_structure": "a calculated one from the Alexandria database"}, "ground_state": {"method": "r²SCAN", "program": "our DFT code", "energy_above_hull_meV_per_atom": 90, "magnetic_order": "ferromagnetic"}, "notes_on_the_results": {"notes": ["Within 1.5 eV of the Fermi level the density of states, per eV and atom and averaged over about 0.1 eV, is highest (1.74) at −1.30 eV. Within 1.5 eV of the Fermi level it is lowest (0.37) at the upper end of that range."]}, "run_times": {"this_property": ["Our DFT code, r²SCAN single point with density of states (7 atoms, 845 k-points, 5,625-point k-mesh for the density of states, spin-polarised): 1.8 min on 16 vCPUs (AMD EPYC)."]}}